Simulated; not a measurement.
{"formula": "K3NaBe2F8", "space_group": "P-3m1", "property": "effective masses", "method": {"name": "r²SCAN without spin–orbit coupling or phonons, as the bare bands' conductivity masses, averaged over each edge's carriers at 300 K", "program": "The DFT code and BoltzTraP2 26.3.1", "known_error": "We have no test on bands as narrow as its holes', whose masses depend strongly on the functional, and whose real carriers often hop as small polarons, while in our tests the electrons' masses of 12 semiconductors were 8% off HSE06's."}, "notes": ["A carrier's mass is the harmonic mean over directions.", "The distance to the next band is the least at one k-point, among the states within 0.1 eV of the edge.", "The remaining notes are on the crystal's structure and ground state.", "The gap of a halide in r²SCAN is typically 25 to 35% too narrow, by our tests."], "values": {"electron_mass_mₑ": 0.58, "electron_masses_by_direction_mₑ": {"in the ab plane": 0.57, "along c": 0.59}, "electron_density_of_states_mass_mₑ": 0.57, "effective_density_of_conduction_states_at_300_K_per_cm3": 1.1e+19, "conduction_bottom_at": "Γ", "distance_to_the_next_conduction_band_eV": 2.61, "hole_mass_mₑ": 21, "hole_masses_by_direction_mₑ": {"in the ab plane": 37, "along c": 11}, "hole_density_of_states_mass_mₑ": 23, "effective_density_of_valence_states_at_300_K_per_cm3": 2.7e+21, "valence_top_at": "K", "distance_to_the_next_valence_band_eV": 0.0}, "structure": {"cell": {"a": 5.572, "c": 7.141}, "sites": [["K", "1a", 0, 0, 0], ["K", "2d", "1/3", "2/3", 0.3356], ["Na", "1b", 0, 0, 0.5], ["Be", "2d", "1/3", "2/3", 0.7736], ["F", "2d", "1/3", "2/3", 0.9848], ["F", "6i", 0.1831, 0.8169, 0.6903]], "relaxed_in": "r²SCAN", "starting_structure": "a calculated one from the Materials Project"}, "ground_state": {"method": "r²SCAN", "program": "dft", "energy_above_hull_meV_per_atom": 0, "magnetic_order": "none"}, "run_times": {"this_property": ["r²SCAN single point with band energies, 2 runs (14 atoms, 4×4×4 k-mesh): 14 s (bands at 38 k-points) and 28 s (bands at 78 k-points) on 4 vCPUs (Intel Xeon).", "r²SCAN single point with band energies, 3 runs (14 atoms, 4×4×4 k-mesh): from 10 s (bands at 320 k-points) to 18 s (bands at 172 k-points) on 16 vCPUs, summing to 45 s.", "BoltzTraP2, band interpolation and Boltzmann transport (14 atoms, 7 bands, 248 irreducible k-points): 6 s on 4 vCPUs (AMD EPYC).", "Together these used 15 vCPU-minutes."]}}